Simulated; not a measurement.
{"formula": "Mn5Co6Si", "space_group": "Immm", "property": "plasma frequency and Fermi velocity", "method": {"name": "r²SCAN", "program": "The DFT code and BoltzTraP2 26.3.1", "known_error": "In our tests on 28 metals, its plasma frequencies missed the measured ones by 13% in the median and were mostly too high, most of all in the magnets Fe and FeSn, at 1.7 and 2.6 times the measured."}, "notes": ["The sums over the Fermi surface are at 300 K, without spin–orbit coupling. The plasma frequency is Drude's, unscreened. All electrons are taken to have one mean free path λ, which isn't calculated. Correlations that make electrons heavier are left out.", "These are the figures of the magnetic order that is given, and can change much with that order.", "The remaining notes are on the crystal's structure and ground state.", "r²SCAN puts the magnetic metals Cr, Fe and Co too low in energy beside many of their compounds, so one that has been made can seem unstable, most of all where that element is among its competing phases.", "r²SCAN can give a metal moments that are too large, or that the real one lacks, and can choose the wrong order.", "r²SCAN's large moments on Mn made several metals' volumes over 5% too large in our tests."], "caution": "Some of these results are doubtful; see the notes after them.", "values": {"plasma_frequency_eV": 2.57, "rms_fermi_velocity_1e5_m_per_s": 2.36, "resistivity_times_mean_free_path_1e-16_ohm_m2": 20.0, "lowest_plasma_frequency_eV": 2.47, "highest_plasma_frequency_eV": 2.65, "resistivity_times_mean_free_path_along_best_axis_1e-16_ohm_m2": 18.8, "resistivity_times_mean_free_path_along_worst_axis_1e-16_ohm_m2": 21.8, "spin_polarisation_of_current_percent": 100}, "structure": {"cell": {"a": 3.99, "b": 5.658, "c": 11.981}, "sites": [["Mn", "2a", 0, 0, 0], ["Mn", "4i", 0, 0, 0.3336], ["Mn", "4j", 0.5, 0, 0.1663], ["Co", "4h", 0, 0.2451, 0.5], ["Co", "8l", 0, 0.2528, 0.1653], ["Si", "2d", 0.5, 0, 0.5]], "relaxed_in": "r²SCAN", "starting_structure": "a calculated one from the Alexandria database"}, "ground_state": {"method": "r²SCAN", "program": "dft", "energy_above_hull_meV_per_atom": 49, "magnetic_order": "ferromagnetic"}, "notes_on_the_results": {"notes": ["The plasma frequency is 2.65 eV along a, 2.59 along b and 2.47 along c, with a root mean square of 2.57.", "The resistivity times λ is 18.8 × 10⁻¹⁶ Ω m² along b, 19.6 along a and 21.8 along c, with a harmonic mean of 20.0.", "The mean plasma frequency is 2.57 eV for the majority spin and 0.03 eV for the minority spin, which add in squares. In these sums the two spins have 0.51 and 0.00 states per eV and atom. With one relaxation time, the current's spin polarisation is 100%, in favour of the majority spin.", "A check of the slopes at some points suggests that the interpolation makes the plasma frequency about 3% too low."]}, "run_times": {"this_property": ["r²SCAN single point with band energies, 72 runs (12 atoms, 648 k-points, spin-polarised): from 19 s (bands at 320 k-points) to 43 s (bands at 341 k-points) on 16 vCPUs (AMD EPYC), summing to 38 min.", "BoltzTraP2, band interpolation and Boltzmann transport, 4 runs (12 atoms): from 5 s (17 bands, 98 irreducible k-points) to 22 s (18 bands, 1,734 irreducible k-points) on 4 vCPUs (AMD EPYC), summing to 44 s.", "BoltzTraP2, band interpolation and Boltzmann transport, 2 runs (12 atoms, 18 bands): 96 s (5,117 irreducible k-points) and 15 min (14,700 irreducible k-points) on 32 vCPUs (Intel Xeon).", "Together these used 19 vCPU-hours."]}}